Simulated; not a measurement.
{"formula": "B4C", "space_group": "Cm", "property": "electric field gradients and quadrupole couplings", "method": {"name": "r²SCAN", "program": "dft", "known_error": "In our tests on 74 crystals, 83 quadrupole couplings of various elements lay typically 10% from the measured ones, and within 25% four times in five, though small ones can be far off."}, "notes": ["The gradients are for atoms at rest. Vzz is the tensor's principal value of largest size. A coupling is the size of eQVzz/h, for the isotope's tabulated quadrupole moment Q (Stone, IAEA, INDC(NDS)-0833, 2021). A site's number counts its element's sites in the structure's order.", "The remaining notes are on the crystal's structure and ground state.", "The gap in r²SCAN is typically 20 to 30% too narrow, by our tests."], "caution": "Some of these results are doubtful; see the notes after them.", "structure": {"cell": {"a": 8.753, "b": 5.594, "c": 5.045, "beta": 118.8}, "sites": [["B", "2a", 0, 0, 0], ["B", "2a", 0.1852, 0, 0.6568], ["B", "2a", 0.3834, 0, 0.6312], ["B", "2a", 0.6939, 0, 0.8083], ["B", "4b", 0.0249, 0.1625, 0.324], ["B", "4b", 0.1327, 0.2568, 0.1185], ["B", "4b", 0.2509, 0.2543, 0.5141], ["B", "4b", 0.3566, 0.161, 0.304], ["C", "2a", 0.1965, 0, 0.9944], ["C", "2a", 0.5729, 0, 0.9232], ["C", "2a", 0.8177, 0, 0.701]], "relaxed_in": "r²SCAN", "starting_structure": "a calculated one from the Alexandria database"}, "values": {"sites": {"B1": {"Vzz_1e21_V_per_m2": 0.98, "asymmetry": 0.74, "Vzz_axis": "at 72° to its shortest bond (to C)", "isotope": "11B", "quadrupole_coupling_size_MHz": 0.965, "highest_NQR_line_MHz": 0.524}, "B2": {"Vzz_1e21_V_per_m2": -0.31, "asymmetry": 0.06, "Vzz_axis": "along c (towards a neighbouring C)", "isotope": "11B", "quadrupole_coupling_size_MHz": 0.303, "highest_NQR_line_MHz": 0.151}, "B3": {"Vzz_1e21_V_per_m2": 0.43, "asymmetry": 0.84, "Vzz_axis": "at 83° to its shortest bond (to C)", "isotope": "11B", "quadrupole_coupling_size_MHz": 0.425, "highest_NQR_line_MHz": 0.236}, "B4": {"Vzz_1e21_V_per_m2": -5.77, "asymmetry": 0.05, "Vzz_axis": "towards a neighbouring C", "isotope": "11B", "quadrupole_coupling_size_MHz": 5.67, "highest_NQR_line_MHz": 2.83}, "B5": {"Vzz_1e21_V_per_m2": -1.12, "asymmetry": 0.05, "Vzz_axis": "towards a neighbouring B", "isotope": "11B", "quadrupole_coupling_size_MHz": 1.1, "highest_NQR_line_MHz": 0.552}, "B6": {"Vzz_1e21_V_per_m2": 0.86, "asymmetry": 0.61, "Vzz_axis": "at 74° to its shortest bond (to C)", "isotope": "11B", "quadrupole_coupling_size_MHz": 0.848, "highest_NQR_line_MHz": 0.449}, "B7": {"Vzz_1e21_V_per_m2": 0.42, "asymmetry": 0.79, "Vzz_axis": "at 79° to its shortest bond (to C)", "isotope": "11B", "quadrupole_coupling_size_MHz": 0.414, "highest_NQR_line_MHz": 0.228}, "B8": {"Vzz_1e21_V_per_m2": -1.39, "asymmetry": 0.65, "Vzz_axis": "at 13° to its shortest bond (to B)", "isotope": "11B", "quadrupole_coupling_size_MHz": 1.36, "highest_NQR_line_MHz": 0.726}, "C1": {"Vzz_1e21_V_per_m2": -1.75, "asymmetry": 0.13}, "C2": {"Vzz_1e21_V_per_m2": -1.45, "asymmetry": 0.45}, "C3": {"Vzz_1e21_V_per_m2": -1.63, "asymmetry": 0.31}}}, "ground_state": {"method": "r²SCAN", "program": "dft", "energy_above_hull_meV_per_atom": 0, "magnetic_order": "none"}, "notes_on_the_results": {"notes": ["By Löwdin's projections, B4's p orbital along the axis of Vzz holds 0.89 electrons, and the two across it 0.39 each on average; B5's p orbital along the axis of Vzz holds 0.93 electrons, and the two across it 0.73 each on average; B8's p orbital along the axis of Vzz holds 0.93 electrons, and the two across it 0.69 each on average. These counts move charge from anions to cations, so they compare only between sites with like neighbours, and to about 0.03 electron. They can explain a change of tens of percent in a gradient, but no smaller one.", "Where the asymmetry is near 1, Vzz's sign and axis say little."]}, "run_times": {"this_property": ["r²SCAN single point with electric field gradients (15 atoms, 392 k-points): 6 s on 16 vCPUs (Intel Xeon).", "r²SCAN single point (15 atoms, 392 k-points): 7 s on 16 vCPUs (AMD EPYC).", "Together these used 3.5 vCPU-minutes."]}}